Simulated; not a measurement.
{"formula": "MgTi2O5", "space_group": "Cmcm", "property": "Bader charges", "method": {"name": "r²SCAN, with Bader's analysis of the density", "program": "our DFT code", "known_error": "In our tests on over 100 crystals, our DFT code's and VASP's mean charges of an element differed by 0.01 e in the median, and by about 0.3 e at most, in perchlorates, where our DFT code's match a calculation with all the electrons."}, "notes": ["Sites are numbered by element in the order of the structure's list, and are given only where an element's atoms differ by 0.05 e or more.", "A Bader charge is not an oxidation state: in a salt it's usually smaller, and in an alloy it also counts how the atoms share the space.", "Our own script averages the atoms' charges, and gives any maximum of the density on a bond between two like atoms of a non-metal or metalloid to those atoms.", "The remaining notes are on the crystal's structure and ground state.", "A crystal with this formula and space group has been made, but this one began from another, predicted structure, and needn't have the same arrangement of atoms.", "In a wide-gap oxide of Ti, V, Nb, Ta, Mo or W, the gap in r²SCAN is typically 0 to 15% below the measured edge of absorption, by our tests."], "caution": "The crystal's structure or ground state is in some doubt; see the notes after the results.", "values": {"mean_charges_e": {"Mg": 1.77, "Ti": 2.26, "O": -1.26}, "charges_of_unlike_sites_e": {"O1": -1.42, "O2": -1.13, "O3": -1.31}, "mean_basin_volumes_Å3": {"Mg": 5.0, "Ti": 7.9, "O": 16.7}}, "structure": {"cell": {"a": 3.702, "b": 9.998, "c": 11.325}, "sites": [["Mg", "4c", 0, 0.1035, 0.25], ["Ti", "8f", 0, 0.2025, 0.5983], ["O", "4c", 0, 0.7002, 0.25], ["O", "8f", 0, 0.0387, 0.6285], ["O", "8f", 0, 0.2383, 0.0773]], "relaxed_in": "r²SCAN", "starting_structure": "a calculated one from the Materials Project"}, "ground_state": {"method": "r²SCAN", "program": "our DFT code", "energy_above_hull_meV_per_atom": 105, "magnetic_order": "none"}, "notes_on_the_results": {"notes": ["The remaining notes are on the crystal's structure and ground state.", "The crystal lies 105 meV per atom above another structure of this formula, one from the Materials Project in space group Cmcm too but with its atoms arranged differently."]}, "run_times": {"this_property": ["Our DFT code, r²SCAN single point with Bader charges (16 atoms, 192 k-points): 22 s on 4 vCPUs (AMD EPYC)."]}}